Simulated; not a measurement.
{"formula": "CaRhGa", "space_group": "P4/nmm", "property": "orbital make-up of the electronic states", "method": {"name": "r²SCAN, with Löwdin's projections of the states", "program": "our DFT code", "known_error": "In our tests on 61 crystals, our DFT code and VASP agreed within 0.05 eV on a centre and 1 point on a share nine times in ten, but another choice of orbitals often changes a share by 10 to 60% of itself, and typically moves a centre by 0.1 eV, or by 0.3 for an early metal's d and 0.7 for a metal's p."}, "notes": ["Our DFT code projects the states on free atoms' orbitals, made orthogonal by Löwdin's method, and our own script averages over energy, so counts and shares are approximate.", "A shell's centre is the mean energy of the middle 80% of its filled states, over all its element's atoms, and its marks are the means around their 10% and 90% points. Its count includes its share of the bonds, so a formally empty shell has one too.", "Energies are from the Fermi level, and states are counted down to −12 eV, or −17 for Ga 4s and Ga 4p. A shell may have gaps between its marks, so its centre is a mean and needn't be a level. Weight in a distant band can pull a mark far out, and the centre too.", "Densities of states are of both spins, and are converged to about 5%, except beside narrow peaks and in dips. Those at the Fermi level are averaged over about 0.1 eV, so beside a steep edge they take in its tail.", "The rest of the states lies in shells that aren't named, such as most elements' outer s, or in no orbital, as between the atoms. Most metals' empty p shells aren't projected on, so their neighbours' counts and shares take in part of that weight.", "The empty d shell of Ca is projected on for the shares, and not for the counts.", "The d shell of Ca is wide enough to take in part of the neighbours' states, so its weight at the Fermi level can be too high."], "values": {"filled_shells": {"Rh 4d": {"electrons_per_atom": 8.5, "centre_eV": -2.53, "lower_mark_eV": -4.2, "upper_mark_eV": -1.3}, "Ga 4s": {"electrons_per_atom": 1.4, "centre_eV": -6.52, "lower_mark_eV": -7.8, "upper_mark_eV": -2.0}, "Ga 4p": {"electrons_per_atom": 2.5, "centre_eV": -2.45, "lower_mark_eV": -4.1, "upper_mark_eV": -0.5}}, "states_at_the_fermi_level_per_eV_per_atom": 0.25, "mean_states_per_eV_per_atom_in_ranges_from_the_fermi_level": {"−1.5 to 0 eV": 0.56, "−0.3 to 0 eV": 0.23, "0 to 0.3 eV": 0.31, "0 to 1.5 eV": 0.57}, "shares_at_the_fermi_level_percent": {"Ga 4p": 49, "Rh 4d": 21, "Ca 3d": 20, "Ga 4s": 2, "the rest": 8}, "states_at_the_fermi_level_per_eV_per_atom_of_its_element": {"Ca 3d": 0.14, "Rh 4d": 0.16, "Ga 4s": 0.017, "Ga 4p": 0.36}}, "structure": {"origin_choice": 2, "cell": {"a": 4.312, "c": 6.791}, "sites": [["Ca", "2c", 0.25, 0.25, 0.3092], ["Rh", "2a", 0.75, 0.25, 0], ["Ga", "2c", 0.25, 0.25, 0.812]], "relaxed_in": "r²SCAN", "starting_structure": "a calculated one from the Alexandria database"}, "ground_state": {"method": "r²SCAN", "program": "our DFT code", "energy_above_hull_meV_per_atom": 0, "magnetic_order": "none"}, "notes_on_the_results": {"notes": ["Within 1.5 eV of the Fermi level the density of states, per eV and atom and averaged over about 0.1 eV, is highest (1.34) at the lower end of that range. Within 1.5 eV of the Fermi level it is lowest (0.23) at −0.15 eV."]}, "run_times": {"this_property": ["Our DFT code, r²SCAN single point with density of states, 2 runs (6 atoms, 384 k-points, 2,250-point k-mesh for the density of states): 31 to 33 s each on 4 vCPUs (AMD EPYC).", "Of these, the runs added for the analysis of the shells (methods run: r²SCAN) used 2.1 vCPU-minutes.", "Of these, the runs added for the analysis of the Fermi level (methods run: r²SCAN) used 2.2 vCPU-minutes.", "A calculation may also rest on runs that weren't added for it."]}}